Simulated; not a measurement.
{"formula": "Sc3NbCo4", "space_group": "I4/mmm", "property": "electric field gradients and quadrupole couplings", "method": {"name": "r²SCAN", "program": "dft", "known_error": "In our tests on 74 crystals, none a known magnet or with a U, 83 quadrupole couplings lay typically 10% from the measured ones, but small ones can be far off, and in four salts with nearly degenerate d orbitals Fe's Mössbauer splittings were mostly 1.6 to 3 times too large."}, "notes": ["The gradients are for atoms at rest. Vzz is the tensor's principal value of largest size. A coupling is the size of eQVzz/h, for the isotope's tabulated quadrupole moment Q (Stone, IAEA, INDC(NDS)-0833, 2021). A site's number counts its element's sites in the structure's order.", "The gradients are those of the magnetic state, whose order, uneven filling of the orbitals or slight distortion can give a site a gradient or an asymmetry that the structure's symmetry forbids. Where it makes a site's atoms differ, the largest is given. An NQR line leaves out the hyperfine field of that order, which would split it.", "The remaining notes are on the crystal's structure and ground state.", "r²SCAN can give a metal moments that are too large, or that the real one lacks, and can choose the wrong order."], "caution": "Some of these results are doubtful; see the notes after them.", "values": {"sites": {"Sc1": {"Vzz_1e21_V_per_m2": 1.22, "asymmetry": 0.0, "isotope": "45Sc", "quadrupole_coupling_size_MHz": 6.5, "highest_NQR_line_MHz": 1.39}, "Sc2": {"Vzz_1e21_V_per_m2": -0.81, "asymmetry": 0.0, "isotope": "45Sc", "quadrupole_coupling_size_MHz": 4.3, "highest_NQR_line_MHz": 0.922}, "Nb": {"Vzz_1e21_V_per_m2": -0.42, "asymmetry": 0.0, "Vzz_axis": "along c", "isotope": "93Nb", "quadrupole_coupling_size_MHz": 3.27, "highest_NQR_line_MHz": 0.545}, "Co": {"Vzz_1e21_V_per_m2": 0.28, "asymmetry": 0.84, "isotope": "59Co", "quadrupole_coupling_size_MHz": 2.88, "highest_NQR_line_MHz": 0.571}}}, "structure": {"cell": {"a": 4.416, "c": 12.512}, "sites": [["Sc", "2a", 0, 0, 0], ["Sc", "4e", 0, 0, 0.2498], ["Nb", "2b", 0, 0, 0.5], ["Co", "8g", 0, 0.5, 0.118]], "relaxed_in": "r²SCAN", "starting_structure": "a calculated one from the Alexandria database"}, "ground_state": {"method": "r²SCAN", "program": "dft", "energy_above_hull_meV_per_atom": 0, "magnetic_order": "ferromagnetic"}, "notes_on_the_results": {"notes": ["At Nb, a coarser mesh of k-points changes the gradient by 11%.", "By Löwdin's projections, Nb's d orbitals hold 4.49 electrons, and dxy + dx²−y² − (dxz + dyz)/2 − dz² is −0.04, with z along the axis of Vzz. These counts move charge from anions to cations, so they compare only between sites with like neighbours, and to about 0.03 electron. A positive imbalance makes Vzz more positive, but uneven p orbitals, which aren't counted, often outweigh it.", "At Sc1, Sc2 and Co, a coarser mesh of k-points may change the gradient by up to a quarter, or by 0.04 × 10²¹ V/m² where it is small.", "Where the asymmetry is near 1, Vzz's sign and axis say little."]}, "run_times": {"this_property": ["r²SCAN single point with electric field gradients, 2 runs (8 atoms, spin-polarised): 44 s (1,600 k-points) and 67 s (3,200 k-points) on 16 vCPUs (AMD EPYC).", "r²SCAN single point (8 atoms, 800 k-points, spin-polarised): 72 s on 4 vCPUs (AMD EPYC).", "Together these used 34 vCPU-minutes."]}}